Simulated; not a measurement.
{"series": "Loss of Cl from TaClₙF₅₋ₙ as a radical, in the gas", "what_changes": "the number of Cl ligands, n", "about": "These values are gathered from the members' own records, and the series may have further members that aren't given here. A pair of members is compared in the methods that have both. The methods disagree on it if two put it in opposite orders, each by more than any stated margin, and it's otherwise too close to tell if one is within that margin. Signs are counted likewise. A percentage is null where the mean size is within the margin. Agreement between methods doesn't show that they're right.", "quantities": [{"quantity": "the reaction's enthalpy at 298 K, in kJ/mol", "methods_and_checks": ["Single points, in Gaussian bases, on PBE0-D3(BJ) structures, with shared vibrational and spin–orbit terms. CCSD(T) is in a triple-zeta basis, with MP2's correction to quadruple zeta. A member may never have been made. The check that follows covers only the members that are marked as within it. On 30 measured transition metals' bond enthalpies (nearly all to F, Cl or methyl, and none of them to Zr or Hf), ωB97M-V is off by a mean of 18 kJ/mol (4.8%), and passes the marks that were set beforehand."], "members": [{"member": "TaF4Cl", "note": "It's within the check.", "ωB97M-V": 410.3, "PBE0-D3(BJ)": 411.1, "r²SCAN-D4": 424.0, "ωB97M(2)": 414.5, "CCSD(T)": 411.9}, {"member": "TaF3Cl2", "note": "It's within the check.", "ωB97M-V": 398.7, "PBE0-D3(BJ)": 401.4, "r²SCAN-D4": 414.8, "ωB97M(2)": 405.4, "CCSD(T)": 402.1}, {"member": "TaF2Cl3", "note": "It's within the check.", "ωB97M-V": 382.0, "PBE0-D3(BJ)": 386.6, "r²SCAN-D4": 401.2, "ωB97M(2)": 391.2, "CCSD(T)": 387.0}, {"member": "TaFCl4", "note": "It's within the check.", "ωB97M-V": 363.3, "PBE0-D3(BJ)": 370.9, "r²SCAN-D4": 384.6, "ωB97M(2)": 373.8, "CCSD(T)": 368.9}, {"member": "TaCl5", "note": "It's within the check.", "ωB97M-V": 341.2, "PBE0-D3(BJ)": 352.0, "r²SCAN-D4": 364.2, "ωB97M(2)": 351.8, "CCSD(T)": 346.9}], "agreement": {"margin": 4.0, "all methods": {"on_each_member's_sign": {"agree": 5, "disagree": 0}, "on_each_pair's_order": {"agree": 10, "disagree": 0}}, "PBE0-D3(BJ) against ωB97M-V": {"on_each_member's_sign": {"agree": 5, "disagree": 0}, "on_each_pair's_order": {"agree": 10, "disagree": 0}, "mean_difference": 5.3, "mean_absolute_difference_as_percent_of_the_mean_size": 1.4, "mean_absolute_difference_in_changes_between_members_as_percent_of_their_mean_size": 14.3}, "r²SCAN-D4 against ωB97M-V": {"on_each_member's_sign": {"agree": 5, "disagree": 0}, "on_each_pair's_order": {"agree": 10, "disagree": 0}, "mean_difference": 18.7, "mean_absolute_difference_as_percent_of_the_mean_size": 4.9, "mean_absolute_difference_in_changes_between_members_as_percent_of_their_mean_size": 13.7}, "ωB97M(2) against ωB97M-V": {"on_each_member's_sign": {"agree": 5, "disagree": 0}, "on_each_pair's_order": {"agree": 10, "disagree": 0}, "mean_difference": 8.24, "mean_absolute_difference_as_percent_of_the_mean_size": 2.2, "mean_absolute_difference_in_changes_between_members_as_percent_of_their_mean_size": 9.6}, "CCSD(T) against ωB97M-V": {"on_each_member's_sign": {"agree": 5, "disagree": 0}, "on_each_pair's_order": {"agree": 10, "disagree": 0}, "mean_difference": 4.26, "mean_absolute_difference_as_percent_of_the_mean_size": 1.1, "mean_absolute_difference_in_changes_between_members_as_percent_of_their_mean_size": 6.0}}}, {"quantity": "the length of the bond that breaks, in Å", "methods_and_checks": ["Relaxed in PBE0-D3(BJ), in the DFT code. On 33 measured gas-phase bond lengths, PBE0-D3(BJ) is off by a mean of 0.009 Å (0.5%), and passes the marks that were set beforehand."], "members": [{"member": "TaF4Cl", "PBE0-D3(BJ)": 2.261}, {"member": "TaF3Cl2", "PBE0-D3(BJ)": 2.264}, {"member": "TaF2Cl3", "PBE0-D3(BJ)": 2.264}, {"member": "TaFCl4", "PBE0-D3(BJ)": 2.314}, {"member": "TaCl5", "PBE0-D3(BJ)": 2.313}]}]}